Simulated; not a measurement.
{"formula": "Cs4YF7", "space_group": "C2/m", "property": "relaxed structure and formation energy", "method": {"name": "r²SCAN", "program": "dft", "known_error": "On oxides and halides in our tests, it missed measured formation enthalpies by 0.07 eV per atom and volumes by 1% on average. Its competing phases and elements may have used any of our builds. Put on one zero, their energies agreed within 0.13 meV per atom in nine of ten, but about one magnetic run in fifty ended in another state."}, "notes": ["The hull is built from a list of measured and predicted phases of these elements, in the same method. Most of those were relaxed by a learned potential and then loosely by DFT, which in a few left the potential's cell as it was.", "In our tests the cohesive energies of 22 transition metals missed by 0.4 eV per atom on average, and a compound carries its elements' errors in proportion.", "A label such as Cs1 counts that element's sites, in the structure's order.", "The formation energy is relative to bcc Cs, hcp Y (ferromagnetic in r²SCAN, unlike the real metal; the moments lower that metal by about 40 meV per Y atom) and F₂ molecules.", "Our list of phases has no other structure of this formula, so none was compared.", "The gap of a halide in r²SCAN is typically 25 to 35% too narrow, by our tests."], "values": {"formation_energy_eV_per_atom": -3.393, "energy_above_hull_meV_per_atom": 60, "cohesive_energy_eV_per_atom": 4.48, "band_gap_eV": 5.78, "gap_is_direct": false, "least_direct_gap_eV": 5.87, "density_g_per_cm3": 4.06, "volume_Å3_per_atom": 25.67, "magnetic_order": "none", "dimensions_of_bonding": 3, "is_polar": false, "nearest_neighbours_Å": {"Y–F": 2.15, "Cs–F": 2.87}, "neighbours": {"Cs1": "8 F at 2.89 to 3.32 Å", "Cs2": "5 F at 2.87 to 3.01 Å [1 more F at 3.77 Å]", "Y": "6 F (2 at 2.15, 2 at 2.16 and 2 at 2.24 Å) [YF₆ octahedron]", "F1": "2 Y at 2.24 Å (180° apart) and 2 Cs at 3.32 Å", "F2": "1 Y at 2.16 Å and 4 Cs (2 at 2.98 and 2 at 3.26 Å)", "F3": "1 Y at 2.15 Å and 3 Cs (1 at 3.01 and 2 at 3.18 Å)", "F4": "5 Cs at 2.87 to 2.97 Å"}, "shortest_distances_of_other_pairs_Å": {"Cs–Cs": 3.96}, "lowest_mixture_of_other_formulas": [{"formula": "Cs3YF6", "space_group": "C2/c", "share_of_atoms": 0.833, "formation_energy_eV_per_atom": -3.573, "structure_is_by_analogy": true}, {"formula": "CsF", "space_group": "Fm-3m", "share_of_atoms": 0.167, "formation_energy_eV_per_atom": -2.856, "structure_is_from": "the Materials Project"}], "energy_above_that_mixture_meV_per_atom": 60}, "structure": {"cell": {"a": 14.769, "b": 4.473, "c": 11.252, "beta": 124.01}, "sites": [["Cs", "4i", 0.2825, 0, 0.6645], ["Cs", "4i", 0.4198, 0, 0.2649], ["Y", "2a", 0, 0, 0], ["F", "2b", 0, 0.5, 0], ["F", "4i", 0.0242, 0, 0.208], ["F", "4i", 0.1747, 0, 0.1088], ["F", "4i", 0.3645, 0, 0.4764]], "relaxed_in": "r²SCAN", "before_relaxation": {"source": "a calculated one from the Alexandria database", "space_group": "C2/m", "cell": {"a": 14.901, "b": 4.522, "c": 11.619, "beta": 124}, "sites": [["Cs", "4i", 0.2828, 0, 0.6628], ["Cs", "4i", 0.4204, 0, 0.2699], ["Y", "2a", 0, 0, 0], ["F", "2b", 0, 0.5, 0], ["F", "4i", 0.0114, 0, 0.1962], ["F", "4i", 0.1762, 0, 0.1212], ["F", "4i", 0.3636, 0, 0.4787]]}}, "notes_on_the_results": {"notes": ["DFT reaches this structure both by itself and after a learned potential has taken the relaxation's first steps. No distortion of lower symmetry was looked for, except any that an order of spins or orbitals brings, so the crystal may be unstable against one.", "Through its 6 F, Y shares corners with 2 Y (Y–F–Y 180°). That count leaves out Cs.", "No moments survive from a start with parallel spins.", "The band gap is indirect, from a point near k = (0.01, 0.5, 0) to Γ. The least direct gap lies at Γ. Here k is in the reciprocal axes of the conventional cell."]}, "run_times": {"relaxation_and_ground_state": ["The learned potential PET-MAD, first guess at the structure, which DFT may not use (12 atoms): 11 s on 4 vCPUs (Intel Xeon).", "r²SCAN single point, 3 runs (12 atoms): from 12 s (40 k-points, spin-polarised) to 12 s (120 k-points) on 4 vCPUs, summing to 36 s.", "r²SCAN relaxation (12 atoms, 40 k-points, 11 steps): 10 s on 16 vCPUs (Intel Xeon).", "r²SCAN relaxation, 3 runs (12 atoms): from 8 s (20 k-points, 4 steps) to 14 s (30 k-points, 5 steps) on 4 vCPUs (Intel Xeon), summing to 31 s.", "r²SCAN single point with band energies (12 atoms, 30 k-points, bands at 84 k-points): 7 s on 16 vCPUs (Intel Xeon).", "r²SCAN single point with band energies (12 atoms, 30 k-points, bands at 20 k-points): 9 s on 4 vCPUs (Intel Xeon).", "Together these used 10 vCPU-minutes."]}}